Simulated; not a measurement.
{"formula": "Na2LaInF8", "space_group": "Pmmm", "property": "spin–orbit splittings at the band edges", "method": {"name": "r²SCAN with spin–orbit coupling", "program": "dft", "known_error": "In our tests on 11 semiconductors with no atom heavier than tellurium, r²SCAN's split-off energies were typically 5% under the measured ones (in Carrier and Wei, arXiv:cond-mat/0403409), while its gaps are usually too narrow, and its spin splittings have had only one test against measurement (Sakano et al., arXiv:1205.3005)."}, "notes": ["The bands, and so the gap, were made self-consistent with spin–orbit coupling, with no atom moved.", "The crystal has an inversion, which with time reversal keeps every level twofold, so no band's spins are split.", "Coordinates of k are in the reciprocal axes of the conventional cell.", "The remaining notes are on the crystal's structure and ground state.", "The gap of a halide in r²SCAN is typically 25 to 35% too narrow, by our tests."], "values": {"r²SCAN_gap_without_the_coupling_eV": 5.36, "r²SCAN_gap_with_the_coupling_eV": 5.36, "valence_top_at": "zone-boundary point k = (0.5, 0, 0)", "conduction_bottom_at": "Γ", "valence_spin_splitting_meV": 0, "valence_spin_splitting_coefficient_α_eV_Å": 0, "conduction_spin_splitting_meV": 0, "conduction_spin_splitting_coefficient_α_eV_Å": 0}, "structure": {"cell": {"a": 3.855, "b": 5.492, "c": 7.65}, "sites": [["Na", "2q", 0, 0, 0.271], ["La", "1f", 0.5, 0.5, 0], ["In", "1h", 0.5, 0.5, 0.5], ["F", "2m", 0, 0.2469, 0], ["F", "2n", 0, 0.2801, 0.5], ["F", "4v", 0.5, 0.2662, 0.2709]], "relaxed_in": "r²SCAN", "starting_structure": "a calculated one from the Alexandria database"}, "ground_state": {"method": "r²SCAN", "program": "dft", "energy_above_hull_meV_per_atom": 44, "magnetic_order": "none"}, "notes_on_the_results": {"notes": ["Without the coupling, neither edge is a threefold level that lies clear of the other bands, so no split-off energy is given."]}, "run_times": {"this_property": ["r²SCAN+SOC single point with band energies (12 atoms, 60 k-points, with a search for the band edges over many further k-points): 6 s on 16 vCPUs (Intel Xeon)."]}}